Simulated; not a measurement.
{"material": "amorphous SiO₂/largely crystalline HfO₂ with an oxide layer of 75% Nb and 25% Ac", "family": "dipole layers between amorphous silica and largely crystalline hafnia", "design": {"dopant": "Ac", "codopant": "Nb", "share": 75}, "added_cations_1e14_per_cm2": {"Ac": 1.81, "Nb": 5.44}, "method": "Learned potentials made this structure. NEP89 quenched the two films, and PET-MAD relaxed them, and then, with every mass set to 25 u, melted the middle of the stack at 5000 K, held it at 3200 K for 4.5 ps, cooled it to 1400 K in 9 ps and then to 100 K, and relaxed it. r²SCAN at 500 eV (PAW, Γ point, dipole correction) then relaxed it for up to 12 steps, towards 0.12 eV/Å. Atoms tagged 0 stayed where the potentials put them, and those tagged 2 moved as one body. The undoped stacks' and crystalline oxides' values were calculated beforehand in the DFT code, with the same PAW files. A threshold shift is the vacuum step of a blank, which is the same stack with a layer of HfO₂, less this stack's.", "check_against_measurements": "This method missed its check: for six elements, differences between mean shifts were 0.32 V off, where 0.25 was allowed and predicting no change gives 0.44. That supports a large change's direction, and not its size. The other quantities are unchecked. No measured shift was compared for Ac. No measured shift was compared for Nb.", "limits": "There is no silicon channel, gate metal or fixed charge, and the layer was put at the interface by hand. The potentials have no explicit long-range electrostatics. PET-MAD's energies favour large dipoles more than r²SCAN's do, so it probably exaggerates differences between layers. The slab's free faces can set its gap. The melt's height is fixed by an assumed volume for each oxide, which the added thickness mostly repeats.", "note": "This is one small glass. Its step scatters from glass to glass by 0.6 to 1.2 V, depending on the layer, so only the mean of many is a prediction. A state's shares are as the DFT code divides it among the atoms, and another division would give other shares.", "zero_of_the_shifts": "The blank only adds HfO₂ to HfO₂, which should shift nothing, yet its vacuum step lies 0.26 ± 0.05 V from that of the stack with no layer, for an unknown cause. So the zero of these shifts is unsure by about that much, and those from the blank were mostly more negative than the measured ones. This layer's mean shift is negative from the blank and positive from the stack with no layer, so the calculation doesn't show which way it moves a threshold.", "threshold_shift_of_all_cells_V": {"mean": -0.181, "standard_error": 0.074, "cells": 128, "mean_from_the_stack_with_no_layer": 0.084}, "r2SCAN": {"vacuum_step_hafnia_less_silica_eV": -0.144, "slab_gap_eV": 2.866, "highest_filled_state_shares": {"O": 0.93, "Si": 0.0, "Hf": 0.07, "Nb": 0.0, "Ac": 0.0}, "lowest_empty_state_shares": {"O": 0.33, "Si": 0.01, "Hf": 0.03, "Nb": 0.63, "Ac": 0.01}, "threshold_shift_V": -0.31, "largest_force_left_eV_per_angstrom": 0.065, "dopants": {"Ac": {"effective_coordination_number": 7.18, "oxygen_bond_angstrom": 2.597, "share_of_its_oxygens_on_Si": 0.2, "share_of_its_oxygens_on_Hf": 0.47}, "Nb": {"effective_coordination_number": 4.9, "oxygen_bond_angstrom": 1.936, "share_of_its_oxygens_on_Si": 0.29, "share_of_its_oxygens_on_Hf": 0.5}}, "Si_O_Si_bridges": 43, "oxygens_on_one_Si": 10, "O_O_bonds": 0}, "structure_from_the_learned_potentials": {"cell_angstrom": [10.5, 10.5, 30.0], "elements": "O O Si Si Si O O O Si O O Si O O Si O Si O Si Si O O O O O Si O Si O O O O Si O Si Si O O Si O O O O Si O O O O O O Si O O Si O O O O O O Si O Si O Si Si O O O Si Si O O O O O O O Hf O O Hf O Hf O Hf Hf O Hf O Hf Hf O O Hf O O O Hf O O O O O O Hf O O Hf O O Hf O O Hf O Hf O Hf O Hf Hf Hf O Hf O Hf O O O Hf O O O O O O O O O Hf O O Hf O O O O O O O Nb Nb O Nb O O Nb O Nb O O Nb O O O Ac O Ac O", "tags": "11100011100110011011101000011110000000100010011110101111001111101011100022111121112122111221121122212221122111211111211112212211121212112211111211111111111111111111111111", "positions_angstrom": [[3.191, 0.296, 10.118], [0.165, 0.845, 9.869], [1.059, 5.721, 11.368], [5.177, 0.056, 6.918], [10.236, 8.836, 7.304], [8.065, 0.122, 8.617], [3.364, 2.272, 12.617], [1.488, 6.98, 12.261], [7.76, 9.178, 11.966], [1.141, 4.42, 7.698], [4.697, 5.555, 5.737], [1.871, 2.71, 12.086], [10.192, 0.035, 14.951], [2.021, 5.082, 5.333], [1.091, 3.98, 6.131], [1.402, 6.134, 9.809], [6.987, 0.563, 14.243], [6.965, 6.523, 6.881], [9.37, 10.38, 9.601], [4.67, 3.962, 9.255], [9.957, 5.638, 11.274], [5.476, 10.496, 8.481], [8.283, 6.762, 9.354], [4.266, 1.364, 6.519], [8.49, 2.088, 6.888], [3.159, 6.142, 5.863], [2.283, 10.496, 5.547], [4.668, 0.892, 9.647], [1.607, 4.34, 12.092], [1.866, 2.446, 10.493], [5.228, 4.268, 10.739], [9.384, 10.019, 6.508], [2.674, 8.983, 6.061], [4.204, 9.258, 6.639], [2.622, 1.268, 6.531], [8.585, 3.684, 6.544], [8.774, 4.814, 7.725], [2.877, 6.382, 7.45], [1.786, 1.073, 9.65], [6.706, 0.15, 6.312], [2.934, 7.616, 5.179], [1.292, 8.655, 6.893], [2.467, 7.939, 14.464], [8.154, 0.487, 7.039], [1.854, 2.555, 5.953], [8.592, 10.121, 10.972], [3.196, 4.544, 9.205], [5.541, 0.842, 13.58], [4.586, 2.373, 8.992], [9.471, 7.399, 7.111], [4.936, 1.892, 12.492], [7.084, 4.106, 5.954], [7.543, 5.338, 11.449], [0.944, 0.33, 13.873], [3.474, 8.744, 12.159], [5.143, 8.422, 14.15], [10.009, 3.853, 5.698], [5.543, 4.683, 8.101], [5.31, 1.537, 16.365], [8.48, 7.73, 11.867], [8.619, 6.428, 10.907], [6.857, 10.122, 15.566], [2.088, 8.32, 12.928], [2.164, 1.002, 8.091], [4.948, 8.221, 12.552], [2.068, 5.464, 8.514], [0.865, 1.743, 12.962], [5.402, 1.225, 11.084], [5.014, 8.915, 17.052], [8.352, 6.4, 7.743], [6.032, 5.204, 6.627], [10.206, 9.215, 8.884], [9.363, 3.34, 23.176], [1.857, 10.2, 22.557], [9.614, 10.489, 19.316], [9.179, 4.393, 15.032], [2.246, 0.331, 14.804], [7.691, 4.365, 21.085], [3.3, 8.6, 23.006], [3.322, 4.704, 17.729], [10.139, 6.871, 19.036], [0.96, 7.224, 17.467], [9.942, 8.684, 24.821], [5.994, 3.576, 22.019], [1.888, 1.605, 24.482], [3.069, 1.564, 22.819], [8.815, 8.532, 19.349], [4.976, 5.723, 21.729], [8.285, 1.51, 19.322], [4.117, 3.382, 22.972], [8.674, 1.421, 22.972], [0.618, 0.006, 20.81], [10.491, 8.572, 20.774], [6.798, 4.756, 23.717], [6.01, 10.47, 21.892], [2.48, 2.85, 16.072], [9.754, 7.034, 22.935], [7.2, 7.747, 24.747], [5.925, 6.62, 23.796], [5.177, 9.387, 20.224], [9.868, 10.175, 22.681], [1.492, 3.556, 22.683], [1.969, 8.652, 24.636], [6.814, 2.242, 23.151], [7.646, 6.791, 19.643], [0.614, 6.926, 24.396], [1.711, 6.816, 22.697], [2.165, 2.652, 18.814], [6.108, 7.497, 20.772], [2.415, 5.038, 20.89], [1.88, 5.031, 24.705], [4.024, 1.862, 19.554], [4.847, 7.03, 19.204], [6.24, 1.213, 18.923], [8.762, 9.317, 15.963], [2.2, 6.909, 19.051], [8.708, 5.244, 22.937], [4.414, 6.288, 15.879], [1.004, 3.396, 20.581], [7.012, 3.946, 16.343], [1.011, 6.874, 20.75], [3.011, 5.177, 22.997], [0.5, 3.388, 24.377], [8.492, 5.785, 17.341], [8.37, 8.543, 23.342], [9.884, 1.423, 24.664], [3.549, 8.789, 19.121], [10.182, 5.18, 21.132], [3.971, 0.303, 18.238], [7.367, 10.337, 23.34], [3.873, 5.354, 19.511], [9.904, 5.214, 24.717], [1.873, 9.963, 19.359], [5.384, 8.392, 22.559], [7.398, 6.858, 22.362], [2.914, 8.16, 21.062], [3.93, 6.767, 24.057], [4.296, 0.024, 23.244], [7.605, 1.144, 21.112], [2.309, 1.684, 20.956], [8.821, 5.117, 19.393], [8.564, 7.521, 15.177], [4.864, 1.598, 21.34], [0.676, 10.273, 24.27], [4.935, 6.608, 12.237], [7.879, 9.992, 13.368], [2.556, 8.46, 17.082], [5.577, 3.285, 13.102], [0.321, 4.318, 18.874], [10.128, 1.935, 20.86], [6.164, 8.904, 11.711], [8.524, 2.769, 16.302], [5.986, 5.058, 12.353], [10.286, 8.829, 17.2], [4.018, 7.99, 15.658], [8.201, 1.092, 17.167], [6.544, 5.467, 14.166], [8.048, 5.688, 15.567], [7.841, 1.877, 14.666], [5.928, 0.152, 17.347], [7.622, 8.988, 20.994], [8.423, 3.317, 18.475], [1.503, 3.901, 17.249], [1.029, 9.551, 12.825], [4.918, 3.665, 19.804], [1.065, 5.562, 16.428], [1.529, 0.489, 16.98], [7.68, 9.176, 17.788], [4.703, 3.785, 15.658], [10.429, 2.703, 16.707]]}, "structure_after_r2SCAN": {"cell_angstrom": [10.5, 10.5, 30.0], "elements": "O O Si Si Si O O O Si O O Si O O Si O Si O Si Si O O O O O Si O Si O O O O Si O Si Si O O Si O O O O Si O O O O O O Si O O Si O O O O O O Si O Si O Si Si O O O Si Si O O O O O O O Hf O O Hf O Hf O Hf Hf O Hf O Hf Hf O O Hf O O O Hf O O O O O O Hf O O Hf O O Hf O O Hf O Hf O Hf O Hf Hf Hf O Hf O Hf O O O Hf O O O O O O O O O Hf O O Hf O O O O O O O Nb Nb O Nb O O Nb O Nb O O Nb O O O Ac O Ac O", "tags": "11100011100110011011101000011110000000100010011110101111001111101011100022111121112122111221121122212221122111211111211112212211121212112211111211111111111111111111111111", "positions_angstrom": [[3.204, 0.318, 10.119], [0.181, 0.863, 9.844], [1.082, 5.753, 11.358], [5.177, 0.056, 6.918], [10.236, 8.836, 7.304], [8.065, 0.122, 8.617], [3.401, 2.336, 12.59], [1.567, 7.002, 12.221], [7.756, 9.213, 11.928], [1.141, 4.42, 7.698], [4.697, 5.555, 5.737], [1.9, 2.74, 12.066], [10.261, 0.07, 14.888], [2.021, 5.082, 5.333], [1.091, 3.98, 6.131], [1.394, 6.145, 9.789], [7.029, 0.626, 14.202], [6.965, 6.523, 6.881], [9.39, 10.397, 9.586], [4.666, 3.964, 9.252], [9.98, 5.72, 11.3], [5.476, 10.496, 8.481], [8.302, 6.799, 9.334], [4.266, 1.364, 6.519], [8.49, 2.088, 6.888], [3.159, 6.142, 5.863], [2.283, 10.496, 5.547], [4.68, 0.91, 9.646], [1.614, 4.366, 12.073], [1.884, 2.474, 10.472], [5.22, 4.261, 10.725], [9.384, 10.019, 6.508], [2.674, 8.983, 6.061], [4.204, 9.258, 6.639], [2.622, 1.268, 6.531], [8.585, 3.684, 6.544], [8.774, 4.814, 7.725], [2.877, 6.382, 7.45], [1.804, 1.093, 9.651], [6.706, 0.15, 6.312], [2.934, 7.616, 5.179], [1.292, 8.655, 6.893], [2.559, 7.949, 14.402], [8.154, 0.487, 7.039], [1.854, 2.555, 5.953], [8.646, 10.121, 10.959], [3.189, 4.539, 9.193], [5.571, 0.914, 13.566], [4.582, 2.378, 8.963], [9.471, 7.399, 7.111], [4.971, 1.956, 12.468], [7.084, 4.106, 5.954], [7.585, 5.272, 11.309], [1.018, 0.34, 13.825], [3.512, 8.79, 12.084], [5.225, 8.489, 14.048], [10.009, 3.853, 5.698], [5.543, 4.683, 8.101], [5.503, 1.641, 16.334], [8.401, 7.727, 11.853], [8.621, 6.444, 10.887], [6.928, 10.17, 15.513], [2.153, 8.347, 12.885], [2.164, 1.002, 8.091], [4.992, 8.279, 12.46], [2.068, 5.464, 8.514], [0.913, 1.756, 12.927], [5.428, 1.269, 11.064], [5.13, 8.968, 16.986], [8.352, 6.4, 7.743], [6.032, 5.204, 6.627], [10.206, 9.215, 8.884], [9.533, 3.394, 23.061], [2.027, 10.254, 22.443], [9.782, 10.558, 19.209], [9.291, 4.472, 14.913], [2.329, 0.317, 14.738], [7.851, 4.412, 20.972], [3.47, 8.655, 22.891], [3.423, 4.752, 17.621], [10.298, 6.9, 18.943], [1.086, 7.276, 17.366], [10.112, 8.738, 24.706], [6.171, 3.618, 21.936], [2.058, 1.66, 24.368], [3.239, 1.618, 22.705], [8.989, 8.581, 19.24], [5.145, 5.784, 21.618], [8.424, 1.559, 19.221], [4.287, 3.436, 22.857], [8.845, 1.475, 22.857], [0.77, 0.063, 20.712], [10.65, 8.623, 20.664], [6.969, 4.811, 23.602], [6.178, 10.513, 21.779], [2.547, 2.895, 15.963], [9.924, 7.088, 22.82], [7.371, 7.801, 24.632], [6.095, 6.675, 23.681], [5.34, 9.437, 20.096], [10.038, 10.23, 22.566], [1.663, 3.61, 22.568], [2.139, 8.706, 24.521], [6.994, 2.304, 23.067], [7.815, 6.85, 19.536], [0.784, 6.981, 24.281], [1.882, 6.87, 22.582], [2.29, 2.69, 18.698], [6.263, 7.542, 20.656], [2.569, 5.095, 20.768], [2.051, 5.085, 24.59], [4.176, 1.924, 19.463], [5.008, 7.076, 19.083], [6.38, 1.258, 18.873], [8.848, 9.397, 15.91], [2.349, 6.961, 18.932], [8.878, 5.298, 22.822], [4.556, 6.38, 15.836], [1.163, 3.445, 20.475], [7.134, 4.063, 16.228], [1.17, 6.921, 20.644], [3.182, 5.231, 22.882], [0.67, 3.443, 24.262], [8.669, 5.828, 17.243], [8.541, 8.598, 23.228], [10.054, 1.478, 24.549], [3.707, 8.841, 19.008], [10.345, 5.23, 21.031], [4.094, 0.372, 18.147], [7.538, 10.391, 23.225], [4.011, 5.42, 19.386], [10.074, 5.269, 24.602], [2.028, 10.0, 19.284], [5.555, 8.446, 22.444], [7.566, 6.917, 22.246], [3.096, 8.191, 20.953], [4.1, 6.821, 23.943], [4.466, 0.079, 23.129], [7.761, 1.211, 21.014], [2.475, 1.744, 20.846], [8.969, 5.16, 19.289], [8.63, 7.614, 15.125], [5.027, 1.648, 21.238], [0.846, 10.328, 24.155], [5.02, 6.676, 12.111], [7.884, 10.041, 13.311], [2.658, 8.538, 16.984], [5.628, 3.348, 13.059], [0.438, 4.347, 18.773], [10.287, 1.997, 20.756], [6.167, 9.018, 11.606], [8.616, 2.833, 16.218], [6.05, 5.11, 12.289], [10.353, 8.854, 17.155], [4.129, 8.066, 15.582], [8.337, 1.141, 17.074], [6.664, 5.547, 14.037], [8.172, 5.752, 15.478], [7.912, 1.929, 14.588], [6.045, 0.206, 17.301], [7.784, 9.049, 20.878], [8.512, 3.366, 18.369], [1.613, 3.954, 17.149], [1.076, 9.561, 12.776], [5.041, 3.727, 19.674], [1.175, 5.618, 16.337], [1.595, 0.523, 16.949], [7.77, 9.277, 17.748], [4.791, 3.854, 15.571], [10.506, 2.774, 16.594]]}, "run_times": ["melt and quench of 2 cells with the learned potential PET-MAD, 64 runs (170 atoms): 3,037 to 6,193 s each on 4 vCPUs (AMD EPYC, Intel Xeon).", "r²SCAN relaxation, 128 runs (170 atoms): 350 to 2,711 s each on 16 vCPUs (AMD EPYC, Intel Xeon).", "HSE06 single point, 4 runs (170 atoms): 1,071 to 3,193 s each on 16 vCPUs (AMD EPYC, Intel Xeon)."]}